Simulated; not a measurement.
{"material": "amorphous Zr₅₀Bi₂₅W₂₅ oxide", "nominal_atomic_percent": {"Bi": 8.0, "O": 68.0, "W": 8.0, "Zr": 16.0}, "how_its_cells_were_made": "The learned potential PET-MAD-S 1.6 cooled 6 melts of about 100 atoms (starting temperature 4100 to 4500 K) at 91 to 99 K/ps, with its pressure corrected to DFT's, to 45% of their starting temperature, and then to 300 K in a few ps. VASP, in r²SCAN+rVV10 without spin, then relaxed each glass's atoms and volume at 0 K. Springs kept the hot anions from pairing. So fast a quench leaves more disorder than a real glass has, and the composition may really crystallise or unmix.", "cell": "Number 5 of 6. One cell's values scatter about the glass's.", "atoms_in_the_cell": {"Bi": 8, "O": 68, "W": 8, "Zr": 16}, "structure": {"method": "A learned potential's quench, last relaxed in r²SCAN+rVV10 by our DFT code.", "cubic_cell_side_angstrom": 11.473, "positions_angstrom": {"Bi": [[2.23, 1.47, 3.37], [0.32, 3.33, 0.48], [6.65, 1.33, 2.41], [1.76, 9.1, 4.38], [11.43, 5.48, 8.62], [9.59, 6.96, 11.43], [2.05, 7.49, 10.44], [5.65, 4.29, 6.96]], "O": [[7.16, 11.4, 0.94], [2.64, 2.6, 9.62], [4.08, 0.33, 2.05], [10.12, 10.11, 3.94], [3.56, 7.88, 9.02], [7.15, 2.36, 0.48], [8.99, 8.55, 5.32], [8.3, 11.37, 7.35], [2.63, 7.35, 3.43], [7.61, 10.81, 5.03], [8.09, 6.55, 4.18], [6.17, 10.29, 2.97], [2.04, 9.95, 1.07], [6.71, 7.3, 1.27], [10.11, 3.32, 5.58], [11.3, 8.2, 0.32], [4.84, 9.36, 0.65], [6.01, 1.09, 8.28], [9.86, 2.11, 8.11], [8.73, 9.0, 1.97], [3.85, 10.02, 4.33], [7.4, 5.03, 0.13], [5.36, 0.57, 5.3], [4.86, 3.3, 11.23], [1.08, 11.19, 3.44], [1.82, 5.33, 5.19], [0.35, 2.05, 2.47], [8.31, 0.45, 9.79], [6.2, 8.54, 5.03], [10.25, 0.59, 5.37], [7.62, 2.44, 6.64], [5.26, 10.13, 6.78], [0.8, 0.7, 11.01], [3.09, 4.98, 2.93], [3.5, 7.76, 5.9], [8.76, 1.28, 2.6], [9.26, 6.33, 1.92], [8.09, 4.04, 3.69], [3.47, 11.17, 8.07], [0.68, 0.42, 7.95], [1.83, 5.45, 9.6], [2.94, 2.8, 1.4], [3.51, 5.43, 0.17], [10.13, 9.81, 7.14], [0.47, 7.64, 8.86], [0.85, 3.5, 7.52], [4.27, 4.23, 5.24], [3.63, 4.59, 7.74], [5.66, 4.66, 9.37], [5.53, 6.35, 3.46], [7.82, 8.37, 7.81], [5.7, 6.29, 6.36], [1.42, 2.18, 5.33], [3.8, 2.03, 6.82], [7.67, 9.27, 10.64], [1.73, 9.44, 6.83], [9.86, 2.62, 0.27], [10.74, 5.28, 10.6], [5.62, 4.09, 2.11], [8.44, 5.42, 6.48], [10.57, 5.69, 4.36], [0.1, 7.82, 3.37], [10.31, 11.23, 1.14], [10.35, 9.97, 9.81], [1.56, 9.95, 9.84], [0.48, 4.95, 1.83], [7.66, 3.0, 9.39], [3.71, 0.11, 10.72]], "W": [[9.18, 4.7, 4.95], [3.66, 10.67, 0.76], [4.78, 0.57, 7.12], [6.62, 3.71, 10.74], [5.61, 10.18, 4.66], [8.15, 1.62, 8.08], [9.25, 10.43, 5.58], [3.92, 4.27, 1.52]], "Zr": [[0.16, 10.18, 11.47], [0.35, 9.65, 8.22], [2.04, 0.71, 9.52], [9.56, 7.89, 3.36], [3.57, 4.3, 9.75], [2.47, 3.76, 6.22], [8.5, 9.9, 8.99], [7.1, 5.78, 2.42], [10.56, 0.52, 3.06], [4.03, 6.25, 4.65], [6.99, 9.26, 1.05], [7.45, 7.31, 6.17], [3.61, 8.95, 7.42], [11.39, 1.89, 6.71], [1.03, 5.97, 3.38], [8.84, 0.97, 0.22]]}}, "density": {"method": "The volume that VASP's r²SCAN+rVV10 gave after the learned potential's quench.", "known_error": "It was 4% from the measured density (root mean square) in 45 oxide glasses and dense films.", "g_per_cm3": 6.26}, "thermal_conductivity": {"method": "Calculated by the harmonic theory of Allen and Feldman, in r²SCAN+rVV10 without spin, by our plane-wave PAW DFT code. That relaxed the cell's atoms again at its volume, to 0.003 eV/Å, and found its force constants by perturbation theory, at 500 eV and Γ. They were interpolated to 4×4×4 wavevectors, with the long-ranged forces of the Born charges. A mode's diffusivity sums its couplings to the others by the heat flux, and we gave that sum's delta function a Gaussian's standard deviation of 1 meV, which is four spacings of the lower half of the modes. The modes have Bose–Einstein statistics, and the structure is frozen at every temperature. Anharmonicity, the long free paths of sound waves, any electrons' heat and a film's interfaces are left out.", "known_error": "It usually reads low, and it failed its check on films. For about 55 bulk oxide glasses at room temperature, it gave a median 0.8 of the measured value, and 0.65 to 1.1 for eight in ten. About a quarter of those were measured as diffusivities, which we multiplied by our own heat capacities. For 19 oxide and nitride films the median was 0.8 too, but that range was 0.5 to 1.6, and it predicted the changes between one laboratory's films no better than assuming none. In–Zn and In–Ga–Zn oxides read 0.45 to 0.75, and no oxide of Hf or Zr could be checked. Other temperatures are nearly unchecked, and the cold values can be much lower still, as Si₃N₄'s was at 100 K.", "at_300_k_w_per_m_k": 0.632, "along_x_y_and_z_at_300_k_w_per_m_k": [0.647, 0.596, 0.654], "by_temperature_w_per_m_k": {"100 K": 0.33, "150 K": 0.444, "200 K": 0.527, "250 K": 0.587, "300 K": 0.632, "400 K": 0.691, "500 K": 0.724, "600 K": 0.745}}, "dielectric_response": {"method": "Perturbation theory in r²SCAN+rVV10 by our DFT code, on a shifted 2×2×2 mesh, with the ions' part from the harmonic modes at Γ. One soft mode can dominate that part in a cell.", "known_error": "These weren't themselves checked against measurements. In 356 oxide cells both constants were a median 2% above those of a method in VASP, whose static constant erred by about 25% against measured oxides. That one was 1.6 to 1.8 times too high for five of nine films with much La or Zr, and only 0.4 to 0.6 of the four highest measured constants, those of Nb₂O₅, SrTa₂O₆, LaLuO₃ and a bismuth borate.", "electronic_dielectric_constant": 4.36, "static_dielectric_constant": 20.9, "mean_born_charges_e": {"Bi": 4.03, "O": -2.4, "W": 5.71, "Zr": 5.32}}, "run_times": ["r²SCAN+rVV10 relaxation, perturbation theory with a field and Allen–Feldman sums in our DFT code (100 atoms): 728 s on 16 vCPUs (AMD EPYC)."]}